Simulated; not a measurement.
{"formula": "AgAu4Zn2Al", "space_group": "R-3m", "property": "Mössbauer parameters", "of": {"nucleus": "197Au"}, "method": {"name": "r²SCAN", "program": "dft", "known_error": "Those of linear gold(I) were 11 to 38% too small, and those of square-planar gold(III) up to 1.9 mm/s off, most of all where the measured one is near zero."}, "notes": ["Spin–orbit coupling is left out, which can move the gradients at and beside Au. In our tests it moved some heavy elements' by next to nothing, and Bi's in Bi₂Se₃ by over half.", "The line was fitted to shifts from −1.47 to +2.45 mm/s, so one outside that range may be further off."], "caution": "Some of these results are doubtful; see the notes after them.", "structure": {"cell": {"a": 4.497, "c": 22.266}, "sites": [["Ag", "3a", 0, 0, 0], ["Au", "6c", 0, 0, 0.1322], ["Au", "6c", 0, 0, 0.3839], ["Zn", "6c", 0, 0, 0.2577], ["Al", "3b", 0, 0, 0.5]], "relaxed_in": "r²SCAN", "starting_structure": "a calculated one from the Alexandria database"}, "values": {"sites": {"Au1": {"isomer_shift_mm_per_s": null, "quadrupole_splitting_mm_per_s": -0.07}, "Au2": {"isomer_shift_mm_per_s": null, "quadrupole_splitting_mm_per_s": 0.4, "Vzz_1e21_V_per_m2": 3.8, "asymmetry": 0, "Vzz_axis": "along c (along its bonds to Al and Zn)"}}}, "ground_state": {"method": "r²SCAN", "program": "dft", "energy_above_hull_meV_per_atom": 22, "magnetic_order": "none"}, "notes_on_the_results": {"notes": ["The parameters are for atoms at rest. Velocities are for the γ ray of 77.3 keV. The splitting has the sign of eQVzz, for the ground level's tabulated quadrupole moment Q of +547 mb (Stone, IAEA, INDC(NDS)-0833, 2021). A site's number counts its element's sites in the structure's order.", "At Au1 the isomer shift comes out as +1.88 mm/s.", "At Au1, a coarser mesh of k-points changes the quadrupole splitting by 0.02 mm/s.", "So its gradient, in 10²¹ V/m², isn't given as a value: Vzz = −0.67 along c (along its bonds to Ag and Zn) and η = 0.", "At Au2 the isomer shift comes out as +2.57 mm/s.", "At Au2, a coarser mesh of k-points changes the quadrupole splitting by 0.03 mm/s.", "By Löwdin's projections in the DFT code, Au1's d orbitals hold 9.71 electrons, and dxy + dx²−y² − (dxz + dyz)/2 − dz² is −0.04, with z along the axis of Vzz; Au2's d orbitals hold 9.76 electrons, and dxy + dx²−y² − (dxz + dyz)/2 − dz² is +0.03, with z along the axis of Vzz. These counts move charge from anions to cations, so they compare only between sites with like neighbours, and to about 0.03 electron. A positive imbalance makes Vzz more positive, but uneven p orbitals, which aren't counted, often outweigh it.", "The isomer shift is against a source in Pt, from the density at the nucleus by a straight line that is fitted to the measured shifts of 12 sites. It misses those by nearly a fifth of their range, so the shift isn't given as a value."]}, "run_times": {"this_property": ["r²SCAN single point with electric field gradients (8 atoms, 2,916 k-points): 41 s on 4 vCPUs (Intel Xeon).", "r²SCAN single point with electric field gradients on a coarser k-mesh as a check (8 atoms, 1,372 k-points): 37 s on 4 vCPUs (Intel Xeon).", "r²SCAN single point (8 atoms, 864 k-points): 26 s on 4 vCPUs (AMD EPYC).", "Together these used 6.9 vCPU-minutes."]}}